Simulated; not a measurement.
{"film": "amorphous InGaZnO₄ of low density (5.53 g/cm³)", "defect": "an oxygen vacancy", "method": "Plane-wave PAW DFT in VASP 6.6.1, with the potentials In_d, Ga_d_GW, Zn, O and H, at 450 eV, in a periodic amorphous cell of about 72 metal atoms, made self-consistent at the one k-point (¼, ¼, ¼). Each run begins with a rough one in PBEsol, which in a charged cell gives a BRMIX warning, as it starts from neutral atoms. Every run is a single point at a structure that r²SCAN relaxed in our DFT code, in a cell that a learned potential had quenched. A defect's structure is a minimum from a search about one site. It needn't be the lowest there, nor its charge the stable one. The cell has one defect for about 100 O, and a uniform background cancels any charge. Its O are matched to the perfect film's by the least movement, which also names any vacant site, and a distance from the defect is from the nearest of that site and its H. r²SCAN and LAK are meta-GGAs, and HSE06 is a screened hybrid. A quadrupole coupling, as NMR sees it, is C_Q = eQV_zz/h, where V_zz is the largest principal value in size of the electric field gradient at the nucleus, with the atoms at rest and no spin. η is that tensor's asymmetry, from 0 to 1, and near 1 the sign of C_Q means little. Q is 2.85783 for ²H, −25.58 for ¹⁷O, 772 for ¹¹⁵In, 107 for ⁷¹Ga and 122 for ⁶⁷Zn, in mb (Pyykkö, Mol. Phys. 116, 1328, 2018), the last good to 8%. The cores are frozen, so their polarisation is left out. The atoms described are any H, any hydroxyl's O, the nearest metal to any H on metal and, where electrons are trapped, the nearby metal or pair of metals whose spheres gain most s electrons in r²SCAN. Beside an H, those must also match the metals that hold the electrons in our DFT code. If that leaves no O or no metal, the most changed one is added, which is that within 4 Å whose 1s level the defect moves most, up or down. In, Ga and Zn count as bonded to O within 2.65, 2.35 and 2.5 Å, and to H within 2.45, 2.2 and 2.25, and H to O within 1.3.", "film's_making": "The film is modelled by 8 cubic, periodic and stoichiometric cells of 168 atoms, with no surface and no hydrogen of their own. A learned potential cooled each from a melt, at 10 K/ps from 1,900 to 700 K, in a swollen box that it then released, which left it less dense, with wider voids. r²SCAN relaxed the cells to zero pressure, though a cube keeps a shear stress of about 1 GPa, and aged them: it put a vacancy (neutral, and +2) or a proton at each O, or a hydride beside each metal atom, relaxed, undid that and relaxed again, and kept any form that was over 0.04 eV lower with no O–O or metal–metal bond. A wider search can still find lower ones. A sputtered or ALD film isn't made so, and its structure may differ.", "known_errors": "Against PySCF's r²SCAN with all electrons in 11 small molecules, the gradients at In, Ga and Zn were on average 10 to 12% too small with the usual potentials, and 2 to 4% with semicore ones, which free the next s and p shells. With either they were about 4% too small at O, and 3% too large at H. In four cells of amorphous InGaZnO₄, semicore potentials raised In's by 10%, Ga's by 9% and Zn's by 4%. No value here is corrected for that. In five defects' cells with the usual potentials, a cutoff of 600 eV or four k-points moved an element's in r²SCAN by under 1% on average. No larger cell was tried, and no second code has repeated a film.", "lab_check": "Against seven measured couplings of Zn, Ga and O in crystalline oxides and hydroxides, r²SCAN's median miss was 20%, which misses our bar of 15%, LAK's 20% and HSE06's 18%. r²SCAN's were 20 to 26% too small at three Ga, 43% at the one Zn, and up to 17% too large at three O. With semicore potentials, which we tried afterwards, its median miss was 18%. We found none at In or H, or in a film.", "series": "Quadrupole couplings: oxygen vacancies in amorphous InGaZnO₄ of low density (5.53 g/cm³)", "cell": {"name": "cell 2, site 153", "atoms_with_no_defect": "In24 Ga24 Zn24 O96", "side_Å": 12.94, "film's_density_g/cm³": 5.53}, "charge": "+2", "metals_about_the_vacant_site_in_the_perfect_film": "InGa2Zn", "atoms_within_4_Å_of_the_defect_or_described_below,_by_their_numbers_in_this_cell,_xyz_in_Å": "the vacant site: 0.00 0.00 0.00; O 133: 0.47 -1.30 -0.08; Ga 28: 2.01 -0.28 0.47; Ga 31: -1.01 -1.75 0.89; In 22: 0.39 -1.26 -2.15; O 157: -2.46 -1.05 0.10; O 141: -0.52 -0.99 2.48; O 136: 2.42 -0.23 -1.33; Zn 58: -1.67 2.22 0.54; O 151: 2.18 1.24 1.54; O 114: -0.13 3.16 -0.02; O 125: 2.55 -1.65 1.64; O 123: -1.45 1.96 2.45; O 108: -0.62 -0.17 -3.55; Ga 39: -1.30 0.42 3.39; O 89: -1.52 -2.55 -2.34; Ga 34: 1.09 3.38 -1.37; O 90: 0.78 2.43 -2.82; O 128: -3.43 1.72 -0.09; Zn 66: 1.02 -1.48 3.53", "nuclei": [{"nucleus": "¹⁷O of atom 133", "is": "the most changed O within 4 Å", "neighbours_(and_how_many_O_each_metal_has)": "Ga at 1.83 Å (4 O), Ga at 1.92 Å (4 O), In at 2.06 Å (5 O)", "from_the_defect_Å": 1.38, "in_the_perfect_film": "Ga at 1.84 Å (5 O), In at 2.10 Å (5 O), In at 2.15 Å (6 O)", "moved_from_there_Å": 1.33, "in_the_perfect_film_in_r²SCAN": {"C_Q_MHz": 5.19, "η": 0.15}, "C_Q_MHz": {"r²SCAN": 4.65, "LAK": 4.22, "HSE06": 4.9}, "η": {"r²SCAN": 0.17, "LAK": 0.21, "HSE06": 0.15}}, {"nucleus": "⁶⁷Zn of atom 58", "is": "the most changed metal within 4 Å", "neighbours": "O at 1.89, 1.93, 1.94 and 2.19 Å; nearest metal Ga at 2.77 Å", "from_the_defect_Å": 2.83, "in_the_perfect_film": "O at 1.96, 1.96, 2.02 and 2.06 Å; nearest metal In at 3.14 Å", "moved_from_there_Å": 0.89, "in_the_perfect_film_in_r²SCAN": {"C_Q_MHz": -10.7, "η": 0.97}, "C_Q_MHz": {"r²SCAN": 32.6, "LAK": 33.2, "HSE06": 33.1}, "η": {"r²SCAN": 0.48, "LAK": 0.46, "HSE06": 0.51}}], "other_atoms_within_4_Å": {"columns": "the atom (and its neighbours), its distance from the defect in Å, C_Q in MHz in the perfect film in r²SCAN, the same here in r²SCAN, LAK and HSE06, and η here in r²SCAN", "rows": ["Ga 28 (4 O) 2.08 -14.2 24.6 24.7 25.7 0.41", "Ga 31 (4 O, was 5 O) 2.21 21.2 14.4 14.3 14.8 0.92", "In 22 (5 O, was 6 O) 2.52 248 312 307 328 0.66", "O 157 (InGaZn) 2.68 4.85 4.35 4.04 4.53 0.54", "O 141 (Ga2Zn) 2.72 5.05 5.08 4.72 5.27 0.12", "O 136 (InGa2) 2.77 5.81 5.37 4.98 5.61 0.56", "O 151 (Ga2Zn) 2.95 5.48 -6.24 -5.93 -6.46 0.81", "O 114 (InGaZn) 3.16 4.62 5.45 5.03 5.68 0.34", "O 125 (In2GaZn) 3.45 4.08 4.60 4.38 4.78 0.73", "O 123 (InGaZn) 3.46 4.76 4.86 4.47 5.06 0.56", "O 108 (In2Zn) 3.61 4.65 4.67 4.25 4.95 0.66", "Ga 39 (4 O) 3.66 -18.6 -19.2 -19.1 -20.1 0.98", "O 89 (In4) 3.77 -2.95 -1.05 -0.94 -1.13 0.59", "Ga 34 (4 O) 3.80 21.2 -20.5 -20.5 -21.6 0.87", "O 90 (GaZn2) 3.81 -3.75 4.16 3.80 4.32 0.94", "O 128 (Ga2Zn2) 3.84 3.97 -3.30 -3.16 -3.41 0.87", "Zn 66 (5 O) 3.96 33.3 34.4 35.1 35.1 0.79"]}, "run_times": ["r²SCAN ground state, with core levels and field gradients, in VASP, 2 runs (167 to 168 atoms): 684 to 1,280 s each on 16 vCPUs (AMD EPYC, Intel Xeon).", "LAK ground state, with core levels and field gradients, in VASP (167 atoms): 901 s on 16 vCPUs (AMD EPYC).", "HSE06 ground state, with core levels and field gradients, in VASP (167 atoms): 3,760 s on 16 vCPUs (AMD EPYC)."]}